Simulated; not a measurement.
{"formula": "Bi2S3", "space_group": "Pnma", "property": "effective masses", "method": {"name": "r²SCAN+rVV10 without spin–orbit coupling or phonons, as the bare bands' conductivity masses, averaged over each edge's carriers at 300 K", "program": "Our DFT code and BoltzTraP2 26.3.1", "known_error": "Without spin–orbit coupling, masses in compounds of Tl, Pb, Bi, Po or At can be far off, and in our tests on two lead chalcogenides were about four times the measured ones or more."}, "notes": ["The layers lie in the bc plane.", "A carrier's mass is the harmonic mean over directions.", "The distance to the next band is the least at one k-point, among the states within 0.1 eV of the edge.", "Spin–orbit coupling on its heavy atoms can change the masses markedly.", "Coordinates of k are in the reciprocal axes of the conventional cell.", "The remaining notes are on the crystal's structure and ground state.", "Without spin–orbit coupling, the gap in r²SCAN+rVV10 of a compound of Pb, Bi or Po can be far wider than the real one, as it is in PbTe and Bi₂Te₃.", "With spin–orbit coupling a gap in r²SCAN+rVV10 is usually too narrow, so it needn't be nearer the real one than the gap without."], "caution": "The crystal's structure or ground state is in some doubt; see the notes after the results.", "structure": {"cell": {"a": 11.361, "b": 3.987, "c": 11.076}, "sites": [["Bi", "4c", 0.0132, 0.25, 0.1742], ["Bi", "4c", 0.3393, 0.25, 0.9672], ["S", "4c", 0.0491, 0.25, 0.6286], ["S", "4c", 0.2141, 0.25, 0.3067], ["S", "4c", 0.3784, 0.25, 0.5573]], "relaxed_in": "r²SCAN+rVV10", "starting_structure": "a measured one from the Crystallography Open Database"}, "values": {"electron_mass_mₑ": 0.51, "electron_masses_by_direction_mₑ": {"along a": 0.33, "along b": 0.46, "along c": 1.4}, "electron_mass_within_layers_mₑ": 0.69, "electron_density_of_states_mass_mₑ": 0.79, "effective_density_of_conduction_states_at_300_K_per_cm3": 1.8e+19, "conduction_bottom_at": "Γ", "distance_to_the_next_conduction_band_eV": 0.19, "hole_mass_mₑ": 1.4, "hole_masses_by_direction_mₑ": {"along b": 1.1, "along c": 1.5, "along a": 1.9}, "hole_mass_within_layers_mₑ": 1.2, "hole_density_of_states_mass_mₑ": 2.8, "effective_density_of_valence_states_at_300_K_per_cm3": 1.2e+20, "valence_top_at": "near k = (0.33, 0, 0)", "distance_to_the_next_valence_band_eV": 0.0}, "measured": ["Measured: electron mass 0.76 m_e (polycrystal, 3.4e+19 carriers per cm³, 295 K)."], "ground_state": {"method": "r²SCAN+rVV10", "program": "our DFT code", "energy_above_hull_meV_per_atom": 0, "magnetic_order": "none"}, "notes_on_the_results": {"notes": ["The remaining notes are on the crystal's structure and ground state.", "Only estimates put some other structures of this formula higher, so one may still be lower. They rest partly on a stored DFT result in ABINIT's r²SCAN, shifted by a fit to the scale of our DFT code's r²SCAN+rVV10, and partly on a structure that a learned potential relaxed, and DFT didn't."]}, "run_times": {"this_property": ["Our DFT code, r²SCAN+rVV10 single point with band energies, 6 runs (20 atoms, 20 k-points): from 19 s (bands at 28 k-points) to 2.0 min (bands at 320 k-points) on 16 vCPUs, summing to 7.0 min.", "Our DFT code, r²SCAN+rVV10 single point with band energies (20 atoms, 20 k-points, bands at 2 k-points): 23 s on 4 vCPUs (Intel Xeon).", "BoltzTraP2, band interpolation and Boltzmann transport (20 atoms, 9 bands, 663 irreducible k-points): 14 s on 4 vCPUs (AMD EPYC).", "Together these used 1.9 vCPU-hours."]}}